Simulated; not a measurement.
{"material": "amorphous Ge₃₈Se₆₂", "family": "infrared chalcogenide glasses", "design": {"base": "Se", "second": "Ge", "second_percent": 38, "third": null, "third_percent": 0, "fourth": null, "fourth_percent": 0}, "nominal_atomic_percent": {"Ge": 38.0, "Se": 62.0}, "method": "One cell of this glass, which learned potentials quenched from the melt and DFT then relaxed. One cell's values scatter about the glass's. The melts were cooled under a load, which was chosen to bring six trial glasses near their measured densities. So fast a quench leaves more disorder than a real glass has, and the composition may really crystallise or unmix. VASP then calculated the cells in r²SCAN+rVV10 at one k-point, without spin. A learned potential proposes how the ions follow a strain or a field, and directions in which it slides are pinned. That can leave one cell's modulus a fifth too high. The moduli are Voigt's averages, an upper bound. Neighbours are counted within 0.4 Å of the sum of their covalent radii but not across four-membered rings, and their means are over the atoms. The mean bond length averages each kind of bond's median. The formation energy is from the elements' crystals and molecules, with no correction. The electrons' responses are plain r²SCAN's. The spectrum is of independent electrons on a finer mesh, with the empty bands raised by HSE06's shift. Tauc's line is fitted where α is 100,000 to 400,000 per cm. The index is at 1550 nm, from that spectrum alone. The index leaves out the defects' absorption, below the Tauc gap or under 0.25 eV in r²SCAN. A nearly gapless cell's index can be a fifth from the others'.", "check_against_measurements": {"summary": "Against measurements on chalcogenide films and glasses, this method's mean error, and its root-mean-square error in a change, were: density 3% low and 4% (32 cases, and 1 with no value); Young's modulus 14% low and 20% (32 cases); index 7% high and 11% (18 cases); dielectric constant κ 4% high and 24% (8 cases, and 2 with no value); Tauc gap 22% low and 29% (27 cases). Over amorphous materials of all sorts, they were 1% high and 2% for 50 bond lengths, and 1% high and 13% for 53 coordination numbers. Between like materials the Tauc gap did no better than predicting no change. There were too few cases to judge dielectric constant κ. No formation energy or thermal conductivity was compared.", "properties": {"density": {"bar": "met", "least_change_taken_as_resolved": "10%"}, "Young's modulus": {"bar": "missed, with an error in a change of 20%, against a bar of 13% and 44% for predicting no change", "least_change_taken_as_resolved": "22%"}, "refractive index": {"bar": "missed, with an error in a change of 11%, against a bar of 3.5% and 22% for predicting no change", "least_change_taken_as_resolved": "13%"}, "mean bond length": {"bar": "missed, with an error in a change of 2.7% among films, against a bar of 2% and 22% for predicting no change", "least_change_taken_as_resolved": "4%"}, "mean coordination number": {"bar": "missed, with an error in a change of 13% (15% among films), against a bar of 10% and 69% for predicting no change", "least_change_taken_as_resolved": "17%"}}, "failed": {"Tauc gap, between like materials": "an error in a change of 29%, against a bar of 9% and 24% for predicting no change"}}, "atoms_in_the_cell": {"Ge": 38, "Se": 62}, "density_g_per_cm3": 4.396, "youngs_modulus_gpa": 23.392, "mean_coordination": 2.72, "mean_bond_length_angstrom": 2.397, "formation_energy_ev_per_atom": -0.193, "static_dielectric_constant": 11.063, "refractive_index": 2.715, "tauc_gap_ev": 1.243, "bulk_modulus_gpa": 16.366, "shear_modulus_gpa": 9.269, "electronic_dielectric_constant": 7.035, "hse06_gap_between_levels_at_gamma_ev": 1.307, "failures": [], "structure_from_the_learned_potential": {"cubic_cell_side_angstrom": 14.19, "positions_angstrom": {"Ge": [[5.659, 0.959, 8.289], [9.955, 3.012, 9.094], [2.128, 11.823, 9.508], [2.736, 6.044, 10.741], [13.746, 10.141, 3.485], [1.194, 6.055, 7.48], [1.413, 11.625, 5.885], [0.477, 14.0, 6.198], [2.607, 1.69, 4.066], [0.2, 9.678, 6.731], [3.614, 4.847, 5.128], [9.898, 9.771, 7.666], [7.777, 13.4, 5.858], [13.457, 10.705, 0.023], [7.674, 2.56, 9.944], [7.329, 10.651, 12.986], [1.93, 2.239, 10.019], [8.593, 9.147, 9.876], [9.972, 6.179, 9.143], [12.693, 5.693, 3.671], [8.244, 12.749, 3.453], [7.822, 9.371, 4.259], [0.955, 1.58, 13.668], [4.082, 7.253, 14.139], [5.27, 7.247, 2.736], [10.12, 5.038, 2.042], [6.282, 9.88, 7.113], [1.331, 4.876, 4.241], [12.663, 12.104, 8.688], [2.491, 4.213, 13.673], [11.32, 10.788, 12.062], [9.435, 4.09, 12.731], [4.77, 8.903, 11.01], [4.143, 0.761, 12.342], [6.591, 13.457, 0.132], [8.67, 1.868, 1.397], [11.283, 0.513, 6.789], [0.66, 13.198, 1.966]], "Se": [[0.084, 13.881, 8.585], [9.815, 0.097, 2.496], [1.961, 8.089, 6.622], [4.33, 7.204, 9.389], [6.165, 3.286, 8.271], [8.258, 8.229, 6.348], [3.284, 11.476, 7.304], [12.593, 9.074, 5.303], [5.58, 0.052, 6.085], [3.146, 4.655, 7.47], [13.946, 10.105, 9.035], [9.093, 1.211, 6.276], [13.777, 4.854, 5.986], [11.487, 12.02, 14.064], [11.512, 12.312, 6.637], [9.743, 6.025, 14.068], [11.729, 1.466, 8.959], [2.065, 7.058, 12.846], [9.905, 4.623, 7.356], [6.47, 1.571, 0.646], [3.113, 1.819, 0.392], [7.232, 3.861, 11.902], [1.904, 10.445, 3.863], [9.619, 10.794, 3.636], [0.969, 2.97, 2.935], [11.506, 7.834, 8.885], [4.654, 2.974, 4.135], [0.146, 3.643, 13.0], [6.53, 10.473, 10.45], [5.887, 7.615, 12.713], [10.874, 12.238, 10.225], [10.274, 2.147, 13.806], [2.727, 13.698, 3.117], [1.4, 11.706, 0.277], [2.917, 10.223, 11.41], [13.543, 0.685, 0.947], [12.932, 1.212, 5.238], [7.845, 6.848, 9.891], [4.761, 5.408, 1.295], [7.917, 11.778, 7.602], [7.564, 7.85, 2.436], [2.264, 1.365, 6.383], [1.619, 0.31, 11.761], [0.529, 6.012, 9.767], [10.956, 4.488, 10.845], [10.611, 6.833, 3.551], [4.65, 12.676, 13.273], [13.134, 8.942, 1.561], [7.281, 0.229, 9.887], [8.26, 3.785, 2.755], [13.345, 9.559, 12.14], [13.026, 12.39, 3.301], [3.829, 8.851, 1.684], [8.44, 12.888, 12.971], [0.563, 6.651, 2.907], [5.777, 10.408, 4.737], [12.119, 3.799, 2.331], [9.488, 9.234, 12.196], [4.932, 6.803, 5.045], [3.611, 3.846, 11.273], [6.329, 12.246, 2.166], [3.631, 0.406, 9.419]]}}, "structure_relaxed_by_dft": {"cubic_cell_side_angstrom": 14.247, "positions_angstrom": {"Ge": [[5.58, 0.78, 8.189], [9.887, 2.917, 9.095], [1.942, 11.713, 9.64], [2.755, 6.15, 10.855], [13.956, 10.175, 3.441], [1.27, 6.035, 7.659], [1.38, 11.678, 5.991], [0.414, 14.046, 6.297], [2.514, 1.785, 4.177], [0.214, 9.658, 6.696], [3.509, 4.934, 5.244], [10.007, 9.626, 7.777], [7.77, 13.344, 5.802], [13.61, 10.809, 0.009], [7.6, 2.366, 9.819], [7.343, 10.828, 13.014], [1.967, 2.297, 9.996], [8.634, 9.145, 9.978], [9.894, 6.099, 9.261], [12.646, 5.396, 3.288], [8.333, 12.702, 3.426], [7.923, 9.307, 4.314], [1.16, 1.745, 13.838], [4.03, 7.436, 0.073], [5.206, 7.377, 2.877], [10.137, 5.291, 1.64], [6.371, 9.884, 7.155], [1.171, 5.039, 4.469], [12.674, 12.089, 8.703], [2.923, 4.274, 13.675], [11.392, 10.846, 12.131], [9.138, 3.909, 12.747], [4.806, 9.002, 11.151], [4.242, 0.84, 12.268], [6.71, 13.631, 0.185], [8.928, 1.836, 1.524], [11.252, 0.417, 6.782], [0.702, 13.343, 1.966]], "Se": [[0.02, 13.888, 8.701], [9.98, 14.159, 2.484], [2.014, 8.122, 6.81], [4.322, 7.356, 9.508], [6.205, 3.067, 8.033], [8.304, 8.162, 6.431], [3.197, 11.49, 7.51], [12.728, 9.07, 5.188], [5.502, 14.042, 6.018], [3.314, 4.763, 7.634], [13.912, 10.047, 8.996], [9.054, 1.125, 6.25], [13.882, 5.004, 6.331], [11.588, 12.069, 14.145], [11.526, 12.269, 6.652], [8.668, 5.801, 14.047], [11.701, 1.413, 8.936], [2.075, 7.122, 12.976], [9.708, 4.601, 7.426], [6.64, 1.624, 0.988], [3.334, 1.965, 0.469], [7.017, 3.562, 11.78], [2.016, 10.567, 3.968], [9.707, 10.755, 3.698], [0.811, 3.045, 3.197], [11.47, 7.734, 8.935], [4.569, 3.031, 4.29], [0.521, 3.891, 13.232], [6.577, 10.508, 10.446], [5.876, 7.75, 12.893], [10.865, 12.193, 10.241], [10.2, 2.034, 13.729], [2.727, 13.868, 3.165], [1.469, 11.893, 0.247], [3.013, 10.444, 11.524], [13.711, 0.842, 0.967], [12.934, 1.163, 5.284], [7.804, 6.869, 10.024], [4.594, 5.549, 1.414], [8.044, 11.765, 7.553], [7.533, 7.789, 2.539], [2.204, 1.348, 6.485], [1.688, 0.459, 11.868], [0.566, 6.083, 9.929], [10.791, 4.367, 10.914], [10.662, 6.996, 3.158], [4.775, 12.866, 13.32], [13.491, 8.971, 1.484], [7.208, 0.035, 9.778], [9.068, 3.635, 3.028], [13.446, 9.677, 12.169], [13.145, 12.414, 3.234], [3.889, 9.079, 1.777], [8.502, 13.034, 12.983], [0.626, 6.652, 2.909], [5.895, 10.414, 4.758], [12.257, 4.692, 0.913], [9.515, 9.336, 12.308], [4.933, 6.833, 5.168], [3.709, 3.922, 11.156], [6.436, 12.222, 2.099], [3.6, 0.383, 9.478]]}}, "run_times": ["melt and quench on a learned NEP in LAMMPS, and an anneal on PET-MAD-S 1.6, 6 runs (100 atoms): 821 to 847 s each on 4 vCPUs (AMD EPYC).", "r²SCAN+rVV10 relaxation in VASP, 6 runs (100 atoms): 348 to 2,432 s each on 16 vCPUs (AMD EPYC, Intel Xeon).", "r²SCAN response to a field in VASP, 4 runs (100 atoms): 1,150 to 2,732 s each on 16 vCPUs (AMD EPYC, Intel Xeon).", "r²SCAN+rVV10 force constants in VASP, 4 runs (100 atoms): 336 to 607 s each on 16 vCPUs (AMD EPYC).", "r²SCAN+rVV10 elastic constants in VASP, 6 runs (100 atoms): 732 to 1,414 s each on 16 vCPUs (AMD EPYC, Intel Xeon).", "HSE06 levels in VASP, 4 runs (100 atoms): 154 to 227 s each on 16 vCPUs (AMD EPYC, Intel Xeon).", "r²SCAN optical spectrum in VASP, 4 runs (100 atoms): 423 to 670 s each on 16 vCPUs (AMD EPYC, Intel Xeon)."]}